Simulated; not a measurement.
{"material": "amorphous SiO₂/largely crystalline HfO₂ with an oxide layer of 75% Lu and 25% V", "family": "dipole layers between amorphous silica and largely crystalline hafnia", "design": {"dopant": "Lu", "codopant": "V", "share": 25}, "added_cations_1e14_per_cm2": {"Lu": 5.44, "V": 1.81}, "method": "Learned potentials made this structure. NEP89 quenched the two films, and PET-MAD relaxed them, and then, with every mass set to 25 u, melted the middle of the stack at 5000 K, held it at 3200 K for 4.5 ps, cooled it to 1400 K in 9 ps and then to 100 K, and relaxed it. r²SCAN at 500 eV (PAW, Γ point, dipole correction) then relaxed it for up to 12 steps, towards 0.12 eV/Å. Atoms tagged 0 stayed where the potentials put them, and those tagged 2 moved as one body. The undoped stacks' and crystalline oxides' values were calculated beforehand in the DFT code, with the same PAW files. A threshold shift is the vacuum step of a blank, which is the same stack with a layer of HfO₂, less this stack's.", "check_against_measurements": "This method missed its check: for six elements, differences between mean shifts were 0.32 V off, where 0.25 was allowed and predicting no change gives 0.44. That supports a large change's direction, and not its size. The other quantities are unchecked. No measured shift was compared for Lu. No measured shift was compared for V.", "limits": "There is no silicon channel, gate metal or fixed charge, and the layer was put at the interface by hand. The potentials have no explicit long-range electrostatics. PET-MAD's energies favour large dipoles more than r²SCAN's do, so it probably exaggerates differences between layers. The slab's free faces can set its gap. The melt's height is fixed by an assumed volume for each oxide, which the added thickness mostly repeats.", "note": "This is one small glass. Its step scatters from glass to glass by 0.6 to 1.2 V, depending on the layer, so only the mean of many is a prediction. A state's shares are as the DFT code divides it among the atoms, and another division would give other shares.", "zero_of_the_shifts": "The blank only adds HfO₂ to HfO₂, which should shift nothing, yet its vacuum step lies 0.26 ± 0.05 V from that of the stack with no layer, for an unknown cause. So the zero of these shifts is unsure by about that much, and those from the blank were mostly more negative than the measured ones. This layer's mean shift is negative from the blank and positive from the stack with no layer, so the calculation doesn't show which way it moves a threshold.", "threshold_shift_of_all_cells_V": {"mean": -0.107, "standard_error": 0.081, "cells": 127, "mean_from_the_stack_with_no_layer": 0.166}, "r2SCAN": {"vacuum_step_hafnia_less_silica_eV": -1.849, "slab_gap_eV": 2.043, "highest_filled_state_shares": {"O": 0.93, "Si": 0.04, "Hf": 0.0, "Lu": 0.03, "V": 0.0}, "lowest_empty_state_shares": {"O": 0.25, "Si": 0.0, "Hf": 0.05, "Lu": 0.0, "V": 0.71}, "threshold_shift_V": 0.48, "largest_force_left_eV_per_angstrom": 0.105, "dopants": {"Lu": {"effective_coordination_number": 4.54, "oxygen_bond_angstrom": 2.166, "share_of_its_oxygens_on_Si": 0.71, "share_of_its_oxygens_on_Hf": 0.29}, "V": {"effective_coordination_number": 3.92, "oxygen_bond_angstrom": 1.743, "share_of_its_oxygens_on_Si": 0.0, "share_of_its_oxygens_on_Hf": 0.75}}, "Si_O_Si_bridges": 40, "oxygens_on_one_Si": 16, "O_O_bonds": 0}, "structure_from_the_learned_potentials": {"cell_angstrom": [10.5, 10.5, 29.0], "elements": "O O Si O O O O Si Si O O Si O O O Si O O Si Si Si O O Si O O O Si O O Si Si O O O O O Si Si O O O Si Si O O Si O O Si O O O O O O O O O Si O Si Si O O O O Si Si O O Si Hf O O O Hf Hf O O O Hf O Hf O Hf Hf O O Hf Hf O O O O Hf O O O O Hf Hf O Hf Hf O O O O O O O O O Hf Hf Hf Hf O O O O O Hf O O Hf O O O O Hf O O O Hf Hf O O O Hf O O O O Lu O Lu Lu O O O O O O V Lu O Lu O V O O O Lu O", "tags": "1000101110101100011011011111001100111011010100010001010111100101000010001122121211112122222221222112121221121122111212221221111111121222112212211111111111111111111111", "positions_angstrom": [[8.285, 2.683, 10.516], [0.514, 7.755, 7.904], [7.578, 5.099, 5.942], [5.448, 2.96, 7.297], [9.727, 0.58, 11.046], [6.96, 9.418, 5.725], [9.88, 8.421, 11.292], [8.285, 5.5, 13.395], [3.309, 0.137, 9.384], [1.35, 4.02, 5.358], [8.074, 9.811, 12.62], [0.034, 3.964, 6.342], [0.389, 2.588, 10.076], [9.007, 2.632, 15.395], [3.249, 5.728, 5.588], [6.077, 6.374, 8.196], [7.47, 6.648, 5.369], [10.021, 6.239, 9.81], [9.548, 1.736, 9.918], [3.808, 7.034, 6.352], [4.263, 3.8, 11.146], [5.841, 3.642, 11.571], [5.039, 7.69, 5.524], [7.281, 2.963, 11.766], [1.35, 6.723, 11.706], [6.617, 0.729, 10.658], [5.495, 9.731, 12.53], [5.575, 6.124, 14.359], [6.71, 7.757, 7.629], [0.316, 5.029, 7.534], [6.293, 10.108, 9.487], [0.116, 2.526, 15.111], [4.504, 6.445, 7.726], [2.979, 3.756, 7.429], [7.974, 3.963, 12.899], [2.575, 0.215, 10.852], [9.362, 6.124, 12.399], [4.164, 3.02, 8.254], [10.28, 6.862, 11.293], [7.018, 1.693, 12.859], [4.05, 3.232, 5.106], [2.052, 6.138, 9.301], [5.555, 2.891, 5.69], [9.594, 9.818, 12.032], [9.461, 0.794, 8.536], [3.743, 1.508, 8.662], [9.966, 0.881, 7.007], [4.69, 9.823, 9.59], [0.534, 10.145, 6.694], [2.902, 4.169, 5.838], [2.411, 9.718, 8.434], [6.136, 6.19, 9.777], [6.595, 4.036, 5.178], [0.227, 10.165, 13.1], [0.008, 2.388, 6.73], [6.956, 8.804, 10.128], [3.672, 7.72, 10.986], [3.625, 5.272, 11.449], [5.568, 6.666, 15.93], [0.559, 6.25, 8.545], [9.084, 4.483, 5.777], [6.758, 0.17, 12.19], [1.488, 8.949, 7.348], [4.433, 3.852, 9.55], [8.576, 0.774, 6.197], [6.12, 1.372, 5.515], [6.996, 5.216, 7.478], [7.029, 0.372, 6.451], [2.688, 6.426, 10.791], [2.605, 8.134, 6.462], [6.599, 0.377, 8.076], [6.583, 7.89, 6.005], [9.202, 4.465, 16.706], [8.481, 9.09, 20.15], [6.545, 5.529, 23.886], [1.626, 0.281, 22.08], [3.744, 3.858, 19.359], [2.737, 9.028, 22.362], [0.577, 3.611, 16.338], [9.403, 3.78, 21.882], [3.273, 3.514, 17.503], [1.876, 2.16, 17.488], [7.325, 7.77, 18.33], [7.11, 3.76, 19.175], [4.103, 2.031, 23.851], [1.704, 6.934, 19.713], [0.151, 0.278, 23.468], [4.156, 0.282, 21.886], [9.352, 2.031, 23.842], [2.74, 2.031, 22.371], [7.987, 5.528, 22.358], [9.35, 5.534, 23.838], [6.547, 9.024, 23.887], [10.495, 2.04, 20.497], [1.294, 2.029, 23.894], [5.402, 0.276, 23.471], [4.154, 3.778, 21.887], [2.931, 5.503, 20.285], [7.341, 2.029, 20.302], [6.872, 3.777, 22.08], [5.638, 6.808, 17.896], [5.4, 7.276, 23.465], [9.474, 9.092, 16.525], [5.401, 3.777, 23.472], [7.989, 2.028, 22.364], [7.831, 5.465, 20.197], [1.434, 3.522, 19.131], [1.623, 3.779, 22.081], [1.085, 7.492, 15.184], [5.436, 5.151, 18.959], [9.401, 7.278, 21.875], [6.873, 0.278, 22.077], [1.764, 6.456, 17.851], [9.41, 6.234, 17.668], [10.406, 10.489, 19.965], [0.148, 3.779, 23.47], [8.148, 9.671, 17.881], [2.737, 5.531, 22.365], [1.293, 5.532, 23.888], [9.405, 0.283, 21.88], [1.936, 9.084, 16.952], [4.151, 7.276, 21.881], [6.546, 2.025, 23.891], [5.357, 1.154, 20.258], [5.411, 2.672, 18.945], [8.682, 5.346, 14.947], [3.118, 9.704, 18.483], [0.1, 8.297, 19.087], [0.106, 5.687, 20.152], [4.044, 7.863, 18.026], [5.04, 10.191, 19.093], [0.148, 7.278, 23.462], [3.55, 0.89, 17.226], [1.62, 7.279, 22.07], [4.103, 9.027, 23.837], [7.987, 9.028, 22.357], [0.366, 7.559, 16.983], [7.323, 3.909, 17.134], [6.871, 7.278, 22.069], [1.295, 9.026, 23.887], [8.957, 7.064, 19.669], [9.352, 9.03, 23.832], [4.102, 5.532, 23.842], [2.436, 8.869, 20.207], [0.892, 1.255, 15.849], [0.809, 9.747, 15.034], [6.816, 0.416, 17.133], [3.449, 9.382, 12.297], [5.885, 7.46, 11.328], [6.907, 6.454, 13.293], [3.294, 2.704, 11.751], [5.613, 4.537, 14.462], [3.432, 2.023, 20.284], [9.302, 0.581, 18.556], [4.417, 7.056, 13.722], [5.167, 0.488, 16.479], [6.881, 2.983, 14.928], [5.343, 1.543, 15.209], [3.317, 7.904, 15.505], [4.881, 9.466, 15.935], [10.492, 3.665, 20.031], [9.284, 3.646, 18.783], [0.58, 2.662, 13.61], [2.728, 9.466, 14.207], [1.379, 1.9, 11.789], [1.521, 0.58, 18.821]]}, "structure_after_r2SCAN": {"cell_angstrom": [10.5, 10.5, 29.0], "elements": "O O Si O O O O Si Si O O Si O O O Si O O Si Si Si O O Si O O O Si O O Si Si O O O O O Si Si O O O Si Si O O Si O O Si O O O O O O O O O Si O Si Si O O O O Si Si O O Si Hf O O O Hf Hf O O O Hf O Hf O Hf Hf O O Hf Hf O O O O Hf O O O O Hf Hf O Hf Hf O O O O O O O O O Hf Hf Hf Hf O O O O O Hf O O Hf O O O O Hf O O O Hf Hf O O O Hf O O O O Lu O Lu Lu O O O O O O V Lu O Lu O V O O O Lu O", "tags": "1000101110101100011011011111001100111011010100010001010111100101000010001122121211112122222221222112121221121122111212221221111111121222112212211111111111111111111111", "positions_angstrom": [[8.318, 2.691, 10.415], [0.514, 7.755, 7.904], [7.578, 5.099, 5.942], [5.448, 2.96, 7.297], [9.915, 0.711, 11.049], [6.96, 9.418, 5.725], [10.009, 8.52, 11.115], [8.56, 5.434, 13.374], [3.316, 0.142, 9.347], [1.35, 4.02, 5.358], [8.251, 9.86, 12.546], [0.034, 3.964, 6.342], [0.428, 2.689, 9.902], [9.357, 2.422, 15.235], [3.249, 5.728, 5.588], [6.077, 6.374, 8.196], [7.47, 6.648, 5.369], [10.043, 6.234, 9.815], [9.606, 1.794, 9.856], [3.808, 7.034, 6.352], [4.398, 3.814, 11.125], [5.986, 3.763, 11.565], [5.039, 7.69, 5.524], [7.405, 3.019, 11.719], [1.432, 6.788, 11.656], [6.693, 0.714, 10.622], [5.671, 9.705, 12.538], [5.837, 5.828, 14.378], [6.71, 7.757, 7.629], [0.316, 5.029, 7.534], [6.317, 10.088, 9.484], [0.458, 2.38, 14.91], [4.504, 6.445, 7.726], [2.979, 3.756, 7.429], [8.259, 3.947, 12.773], [2.544, 0.249, 10.782], [9.479, 6.278, 12.386], [4.164, 3.02, 8.254], [10.373, 6.953, 11.236], [7.157, 1.714, 12.778], [4.05, 3.232, 5.106], [2.08, 6.169, 9.269], [5.555, 2.891, 5.69], [9.765, 9.877, 11.948], [9.461, 0.794, 8.536], [3.743, 1.508, 8.662], [9.966, 0.881, 7.007], [4.697, 9.863, 9.658], [0.534, 10.145, 6.694], [2.902, 4.169, 5.838], [2.411, 9.718, 8.434], [6.141, 6.178, 9.778], [6.595, 4.036, 5.178], [0.401, 10.101, 13.04], [0.008, 2.388, 6.73], [6.95, 8.773, 10.13], [3.79, 7.688, 10.994], [3.598, 5.212, 11.395], [5.685, 6.409, 15.928], [0.559, 6.25, 8.545], [9.084, 4.483, 5.777], [6.9, 0.169, 12.143], [1.488, 8.949, 7.348], [4.533, 3.842, 9.53], [8.576, 0.774, 6.197], [6.12, 1.372, 5.515], [6.996, 5.216, 7.478], [7.029, 0.372, 6.451], [2.753, 6.436, 10.748], [2.605, 8.134, 6.462], [6.599, 0.377, 8.076], [6.583, 7.89, 6.005], [9.576, 4.245, 16.547], [8.926, 8.874, 19.919], [7.0, 5.35, 23.637], [2.081, 0.102, 21.831], [4.176, 3.675, 19.119], [3.192, 8.849, 22.113], [0.952, 3.455, 16.121], [9.858, 3.601, 21.633], [3.759, 3.371, 17.235], [2.317, 2.07, 17.187], [7.674, 7.587, 18.148], [7.548, 3.585, 19.006], [4.558, 1.852, 23.601], [2.336, 6.835, 19.359], [0.605, 0.099, 23.218], [4.611, 0.103, 21.637], [9.806, 1.852, 23.592], [3.195, 1.852, 22.122], [8.442, 5.35, 22.109], [9.805, 5.355, 23.588], [7.001, 8.845, 23.638], [11.033, 1.875, 20.307], [1.749, 1.85, 23.645], [5.856, 0.097, 23.222], [4.608, 3.599, 21.638], [3.361, 5.3, 20.048], [7.779, 1.832, 20.069], [7.327, 3.598, 21.83], [5.907, 6.728, 17.87], [5.855, 7.097, 23.216], [9.869, 8.879, 16.364], [5.856, 3.598, 23.223], [8.444, 1.849, 22.115], [8.296, 5.273, 19.989], [1.897, 3.348, 18.842], [2.078, 3.6, 21.832], [1.376, 7.308, 14.95], [5.878, 5.002, 18.786], [9.855, 7.099, 21.626], [7.328, 0.099, 21.828], [2.174, 6.188, 17.53], [9.773, 6.006, 17.502], [10.979, 10.372, 19.756], [0.603, 3.6, 23.221], [8.578, 9.47, 17.747], [3.192, 5.352, 22.115], [1.747, 5.353, 23.639], [9.859, 0.104, 21.63], [2.317, 8.829, 16.788], [4.606, 7.098, 21.631], [7.0, 1.846, 23.642], [5.799, 0.972, 20.015], [5.851, 2.512, 18.744], [9.121, 5.231, 14.861], [3.486, 9.582, 18.219], [0.564, 8.002, 18.842], [0.608, 5.441, 19.911], [4.227, 7.575, 18.413], [5.482, 10.074, 18.756], [0.603, 7.1, 23.213], [3.977, 0.762, 17.0], [2.074, 7.1, 21.821], [4.558, 8.848, 23.588], [8.442, 8.849, 22.107], [0.715, 7.288, 16.774], [7.719, 3.646, 16.976], [7.326, 7.099, 21.82], [1.75, 8.847, 23.638], [9.437, 6.857, 19.462], [9.807, 8.851, 23.583], [4.556, 5.353, 23.593], [2.673, 8.891, 19.987], [1.307, 1.121, 15.559], [1.086, 9.566, 14.9], [7.274, 0.218, 16.91], [3.62, 9.486, 12.13], [5.999, 7.368, 11.398], [7.152, 6.312, 13.421], [3.531, 2.63, 11.722], [5.97, 4.248, 14.497], [3.874, 1.829, 20.038], [9.772, 0.363, 18.382], [4.688, 6.662, 13.609], [5.57, 0.149, 16.409], [7.176, 2.643, 14.938], [5.712, 1.049, 15.02], [3.545, 7.616, 15.225], [5.114, 9.048, 16.181], [10.979, 3.537, 19.796], [9.729, 3.44, 18.594], [0.832, 2.691, 13.421], [3.028, 9.27, 14.063], [1.518, 2.024, 11.575], [1.952, 0.496, 18.496]]}, "run_times": ["melt and quench of 2 cells with the learned potential PET-MAD, 64 runs (166 atoms): 2,154 to 5,784 s each on 4 vCPUs (AMD EPYC, Intel Xeon).", "r²SCAN relaxation, 128 runs (166 atoms): 105 to 1,331 s each on 16 vCPUs (AMD EPYC, Intel Xeon).", "HSE06 single point, 4 runs (166 atoms): 448 to 877 s each on 16 vCPUs (AMD EPYC, Intel Xeon)."]}